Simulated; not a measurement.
{"formula": "ZnSiAsP", "space_group": "I2_12_12_1", "property": "point defect", "of": {"defect": "Si on Zn's site"}, "method": {"name": "r²SCAN supercell at one k-point, searched from several starting structures in PBEsol, corrected for its size, and set against HSE06's band edges", "program": "VASP 6.6.1, with our DFT code for the band edges and the permittivity, and pydefect 0.10.1 for the correction"}, "notes": ["Only the nearest neighbours are listed, so longer bonds may be left out.", "The remaining notes are on the crystal's structure and ground state.", "The gap in r²SCAN is typically 20 to 30% too narrow, by our tests."], "structure": {"cell": {"a": 5.471, "b": 5.509, "c": 10.694}, "sites": [["Zn", "4c", 0, 0.25, 0.1175], ["Si", "4c", 0, 0.25, 0.6213], ["As", "4a", 0.26, 0, 0.25], ["P", "4b", 0.25, 0.5197, 0]], "relaxed_in": "r²SCAN", "starting_structure": "a calculated one from the Materials Project"}, "values": {"host_band_gap_eV": 1.81, "stable_charges": [2, 1, 0], "transition_levels": [{"charges": "+2/+1", "above_valence_band_eV": 1.16, "below_conduction_band_eV": 0.66}, {"charges": "+1/0", "above_valence_band_eV": 1.51, "below_conduction_band_eV": 0.3}], "formation_energy_with_fermi_level_at_valence_band_top_eV": {"+2": -0.5, "+1": 0.66, "0": 2.17, "-1": 4.14, "-2": 6.6}, "formation_energy_with_fermi_level_in_mid_gap_eV": 1.32, "growth_for_these_energies": {"favours_the_defect": "most", "chemical_potentials_from_elements_at_0_K_eV": {"Si": 0.0, "Zn": -0.62}, "in_equilibrium_with": ["the phases into which the crystal would decompose, in its place", "solid ZnSiAs₂ from the Materials Project", "solid SiAs (structure by analogy)"]}, "opposite_growth": {"chemical_potentials_from_elements_at_0_K_eV": {"Si": -0.45, "Zn": -0.22}, "in_equilibrium_with": ["the phases into which the crystal would decompose, in its place", "solid ZnSiAs₂ from the Materials Project", "solid Zn₃As₂ from the Materials Project", "solid ZnAs₂ from the Materials Project"], "adds_to_formation_energy_eV": 0.85}, "unpaired_electrons": {"+2": 0, "+1": 1, "0": 0}, "capture_of_a_carrier": {"charge_before": 1, "captures": "hole", "zero_phonon_line_eV": 1.16, "relaxation_energy_eV": 0.3, "mean_phonon_energy_meV": 35, "huang_rhys_factor": 8.4, "classical_barrier_to_nonradiative_capture_eV": 0.62, "emission_peak_if_radiative_eV": 0.86, "emission_width_at_300_K_eV": 0.31}}, "ground_state": {"method": "r²SCAN", "program": "our DFT code", "energy_above_hull_meV_per_atom": 8, "magnetic_order": "none"}, "notes_on_the_results": {"notes": ["Charges from +2 to −2 were calculated, in a supercell of 48 atoms whose images lie 10.2 Å apart. There, at one mean-value k-point, away from Γ, VASP relaxed 19 defect structures with PBEsol, and then, with r²SCAN, the best at each charge that the defect held. A relaxation stops, often at its first step in the second functional, once it is predicted to gain under 4 meV more in the first or 8 meV in the second, and that gain is counted. One that runs out of steps may have up to 50 meV left. The size correction (after Kumagai and Oba) uses a static permittivity of 11.9.", "Aligned by the mean electrostatic potential, HSE06's valence-band top lies 0.27 eV below r²SCAN's, and its conduction-band bottom 0.13 eV above r²SCAN's, whose gap is 1.41 eV with the supercell's settings. Unless it is said below, a deep level stays put while those edges move, so its depth changes by that edge's shift.", "No negative state was found to be stable in the gap (though the crossing (0/−1) lies only 0.15 eV inside the conduction band).", "At a charge of +2, it has 2 P at 2.33 Å and 2 As at 2.39 Å, where Zn had 2 P at 2.38 Å and 2 As at 2.44 Å. At a charge of +1, with one unpaired electron and 57% of the atoms' spin on one Si and two P, it has 2 P at 2.35 Å and 2 As at 2.42 Å, where Zn had 2 P at 2.38 Å and 2 As at 2.44 Å. At a charge of 0, it has 2 P at 2.36 Å and 2 As at 2.47 Å, where Zn had 2 P at 2.38 Å and 2 As at 2.44 Å, and lies 0.3 Å off the site.", "At a charge of −2 it or the atoms near it can rearrange, but the best such structure that was found misses being stable by 0.80 eV where it comes nearest: it has 2 P at 2.26 to 2.41 Å, 1 As at 2.43 Å and 1 Si at 2.46 Å, where Zn had 2 P at 2.38 Å and 2 As at 2.44 Å (of which 1 As is now 3.14 Å away), and lies 1.0 Å off the site.", "These energies put the crystal 8 meV per atom above its competing phases of other formulas, which is within the functional's error, so it is taken as level with them, which narrows the chemical potentials' range or fixes them.", "At a charge of +1 the defect can capture a hole from the valence-band top, which frees 1.16 eV. The atoms then move, by 2.5 amu^½ Å in mass-weighted distance, and give 0.30 eV to phonons, so the emission peaks at 0.86 eV. By the forces that set off that motion, the phonons' mean energy is 35 meV, and so the Huang–Rhys factor is 8.4. That makes the band 0.24 eV wide at half its height in the cold, and 0.31 eV at 300 K. The two states' parabolas cross 0.62 eV up, which is the classical barrier to capture without light. Any error in HSE06's gap passes into these energies. Stiff modes rule the phonons' mean energy, so the Huang–Rhys factor is a lower bound. In our tests in GaN, this method's emission peaks were 0.15 to 0.9 eV too low.", "With the Fermi level less than 0.25 eV above the valence-band top its energy is below zero, so it would form until it had pushed the Fermi level back."], "on_the_method": {"known_error": "This sort of defect wasn't checked systematically, but donors' levels deeper than 0.1 eV were 0.4 eV from measured ones on average, and anion vacancies' 0.6 eV; formation energies were 0.5 eV off for Schottky and Frenkel pairs, nearly all in halides, and a like calculation of neutral oxygen vacancies was 0.8 eV off."}}, "run_times": {"this_property": ["Our DFT code, r²SCAN single point (8 atoms, 72 k-points): 11 s on 4 vCPUs (Intel Xeon Platinum 8259CL).", "Our DFT code, HSE06 single point with band energies (8 atoms, 5×5×5 k-mesh, bands at 3 k-points): 69 s on 16 vCPUs (AMD EPYC).", "Our DFT code, r²SCAN single point with band energies (8 atoms, 128 k-points, bands at 4 k-points): 10 s on 4 vCPUs (AMD EPYC).", "Our DFT code, r²SCAN DFPT Γ-point phonons, permittivity and Born charges with their ground state (8 atoms, 128 k-points, 432-point k-mesh for the density and further k-points of its own for the field's response): 43 s on 16 vCPUs (AMD EPYC).", "pydefect, finite-size charge corrections, 20 runs: 2 to 3 s each on 4 vCPUs, summing to 48 s.", "Its runs, timed or not, include those on the perfect crystal, and any on an element, but not those behind its hull of competing phases."]}}